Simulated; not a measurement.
{"formula": "C6H9NO3", "space_group": "Pca2_1", "property": "effective masses", "method": {"name": "r²SCAN+rVV10 without spin–orbit coupling or phonons, as the bare bands' conductivity masses, averaged over each edge's carriers at 300 K", "program": "The DFT code and BoltzTraP2 26.3.1"}, "notes": ["A carrier's mass is the harmonic mean over directions.", "The distance to the next band is the least at one k-point, among the states within 0.1 eV of the edge.", "A density-of-states mass gives the effective density of states at 300 K, and can lie under the conductivity mass where a band isn't parabolic.", "Coordinates of k are in the reciprocal axes of the conventional cell.", "The remaining notes are on the crystal's structure and ground state.", "In a crystal of molecules, the gap in r²SCAN+rVV10 was typically 35 to 45% narrower than by G₀W₀ in our tests."], "structure": {"cell": {"a": 8.628, "b": 9.992, "c": 7.579}, "sites": [["C", "4a", -0.0014, 0.1732, 0], ["C", "4a", 0.0041, 0.7969, 0.697], ["C", "4a", 0.0359, 0.3015, 0.8962], ["C", "4a", 0.0487, 0.2754, 0.7008], ["C", "4a", 0.1523, 0.8911, 0.4387], ["C", "4a", 0.1419, 0.5725, 0.2391], ["H", "4a", 0.027, 0.8882, 0.7717], ["H", "4a", 0.0957, 0.1057, 0.9721], ["H", "4a", 0.0957, 0.7255, 0.73], ["H", "4a", 0.1059, 0.244, 0.2423], ["H", "4a", 0.1376, 0.5589, 0.5083], ["H", "4a", 0.1459, 0.343, 0.943], ["H", "4a", 0.153, 0.9114, 0.2968], ["H", "4a", 0.169, 0.9863, 0.5062], ["H", "4a", 0.2512, 0.8268, 0.4685], ["O", "4a", 0.0604, 0.6469, 0.1144], ["O", "4a", 0.1311, 0.2002, 0.6225], ["O", "4a", 0.2471, 0.4989, 0.1935], ["N", "4a", 0.0859, 0.5984, 0.3986]], "relaxed_in": "r²SCAN+rVV10", "starting_structure": "a measured one from the Crystallography Open Database"}, "values": {"electron_mass_mₑ": 7.2, "electron_masses_by_direction_mₑ": {"along c": 2.9, "along b": 26, "along a": 33}, "electron_density_of_states_mass_mₑ": 8.2, "effective_density_of_conduction_states_at_300_K_per_cm3": 5.9e+20, "conduction_bottom_at": "Γ", "distance_to_the_next_conduction_band_eV": 0.0, "hole_mass_mₑ": 4.7, "hole_masses_by_direction_mₑ": {"along c": 3.3, "along a": 5.3, "along b": 6.5}, "hole_density_of_states_mass_mₑ": 3.9, "effective_density_of_valence_states_at_300_K_per_cm3": 1.9e+20, "valence_top_at": "zone-boundary point k = (0, 0.5, 0)", "distance_to_the_next_valence_band_eV": 0.02}, "ground_state": {"method": "r²SCAN+rVV10", "program": "dft", "energy_above_hull_meV_per_atom": 141, "magnetic_order": "none"}, "notes_on_the_results": {"notes": ["The remaining notes are on the crystal's structure and ground state.", "Its volume ends 8% smaller than in the measured structure from which it began. The calculation leaves out thermal and zero-point expansion."], "on_the_method": {"known_error": "We have no test on crystals of molecules or on bands as narrow as its electrons' and holes', whose masses depend strongly on the functional, and whose real carriers often hop as small polarons."}}, "run_times": {"this_property": ["r²SCAN+rVV10 single point with band energies, 5 runs (76 atoms, 3×3×3 k-mesh): from 32 s (bands at 26 k-points) to 2.6 min (bands at 320 k-points) on 16 vCPUs (Intel Xeon), summing to 9.0 min.", "BoltzTraP2, band interpolation and Boltzmann transport (76 atoms, 12 bands, 215 irreducible k-points): 6 s on 4 vCPUs (Intel Xeon).", "Together these used 2.4 vCPU-hours."]}}